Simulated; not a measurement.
{"subject": "Segregation of C as an interstitial to the metastable form of the coincidence interface of tetragonal MoSi2(110) with O-terminated α-quartz SiO2(0001)", "series": ["Guests as interstitials at the metastable form of the coincidence interface of tetragonal MoSi2(110) with O-terminated α-quartz SiO2(0001), in which the guest changes", "C as an interstitial at the interfaces of MoSi2 (C11b), in which the other material or the faces that meet changes"], "method": "Plane-wave PAW r²SCAN, at a cutoff of 540 eV, with no spin–orbit coupling, zero-point energy or entropy. The periodic cell has 260 sites and one guest for every 1.59 nm² of the interface, 13.6 Å from its images. Its size is fixed, and its second interface, whose atoms are held, is 11.6 Å away across the MoSi2. The learned potential PET-MAD proposed forms at the interface from 66 starts. r²SCAN relaxed 6 of those forms, mostly the likeliest to be lowest. The perfect crystal, in a cell of 81 sites, was searched likewise. Throughout, the perfect crystal included, the guest is an added atom. It may prefer another sort of site, which isn't compared here. A guest beside a vacancy wasn't tried, and a large one may lie lower there. Nor was it tried on the sites of the SiO2 or inside that, where it may lie lower. Relaxations ran to 0.015 eV/Å, looser than the program's default, on 2 k-points with a Gaussian smearing of 0.25 eV. Each energy is a single point on 16 k-points, at a smearing of 0.15 eV, with a search for lower electronic states, extrapolated to no smearing. In those the program solves a few k-points and interpolates to the rest, which isn't its default, and the search's trials take a coarser mesh. The other cells' meshes are about as dense. The other methods are such single points on r²SCAN's lowest structures, scaled to their own volume of MoSi2: PBEsol (510 eV, lengths × 0.9978) and RPBE (510 eV, lengths × 1.0101). Neighbours are an element's atoms up to 1.25 times as far as its nearest. A segregation energy is a form's energy less that of the guest's lowest form in the perfect crystal, so a negative one means that the interface binds it. The perfect crystal's two low forms were also relaxed in r²SCAN in a cell of 432 sites, where that method puts the other one lower. That changes its lowest energy by -0.12 eV in r²SCAN, -0.04 eV in PBEsol and -0.03 eV in RPBE, and the segregation energies count from there. Whether the guest would dissolve or precipitate isn't tested.", "known_errors": "In our tests on 6 cases at interfaces, twice the area moved the lowest segregation energy by 0.04 eV on average (8% of the mean size, and at most 0.11 eV), and the change in the work of separation by 0.07 eV on average (8% of the mean size, and at most 0.18 eV). Harder searches on other potentials found a form over 0.05 eV lower, in the bulk or at the interface, in none of 20 random cases, and on the faces in 4 of 20. None of those tests had a compound wire or SiO2. An added guest in a conducting compound has many forms. In MoSi2 and WSi2 a defect's energy can converge slowly with the cell's size. So a weak binding's sign may differ at a lower coverage. ", "lab_check": "Too few measurements could be compared to pass or fail our segregation energies at interfaces. Against the only one, a loosely measured enthalpy at Al's interface with Al₂O₃, r²SCAN bound the guest too weakly, by 57% of the measured size.", "clean_interface": {"method": "r²SCAN", "surface_cells_of_wire_and_partner": [9, 7], "angle_between_their_shortest_lattice_vectors_deg": 19.0, "wire_strain_percent": 0, "partner_principal_strains_percent": [4.4, 4.0], "wire_thickness_A": 11.6, "partner_thickness_A": 11.4, "wire_atoms_in_a_full_layer": 27, "wire_atoms_added_at_the_interface": 6, "wires_outer_layers": [{"atoms": 6, "spacing_from_the_partners_first_layer_A": 0.78}, {"atoms": 27, "spacing_from_the_partners_first_layer_A": 2.94}], "pairs_across_the_interface": {"Mo-O": {"shortest_A": 1.95, "within_2.64_A": {"pairs_per_nm2": 1.3, "mean_A": 2.05}}, "Mo-Si": {"shortest_A": 3.42}, "Si-O": {"shortest_A": 1.62, "within_2.12_A": {"pairs_per_nm2": 7.5, "mean_A": 1.64}}, "Si-Si": {"shortest_A": 2.99}}, "work_of_separation_J_m2": 5.2, "parted_face": "The faces keep the interface's own arrangement or number of atoms, so they aren't both perfect.", "work_of_adhesion_against_a_perfect_face_J_m2": 4.78, "work_of_parting_one_layer_within_the_wire_J_m2": 3.61, "bonds_that_the_partners_bare_face_formed_A": {"O-O": [1.46, 1.46, 1.59, 1.61, 1.62]}, "partner": "Every layer of it has distorted, by 0.37 to 0.95 Å.", "found_by": "learned potentials' searches over translations and the number of the wire's formula units, with the lowest forms relaxed in r²SCAN. The orientation and termination were chosen, and the interface was kept sharp.", "antisites": "The clean interface already has Mo near a site of the crystal's Si (1.1 Å from the plane). Sites here are named by their atoms in the clean cell. So a guest or vacancy in such an atom's place is really on the other sublattice, and its binding includes that antisite's removal, while the other element in its place restores the crystal's order."}, "doubts": ["Some of these results are doubtful; see the notes after them."], "in_the_perfect_crystal": [{"form": "interstitial", "r²SCAN": {"nearest_site_of_the_clean_cell_A": 1.62, "guest_to_neighbours_A": {"Si": [1.84, 1.84, 1.95], "Mo": [2.03, 2.19]}, "guest_Voronoi_volume_A3": 8.4, "largest_move_of_the_host_A": 0.23, "guest_Bader_charge_e": -2.57}}, {"form": "interstitial", "r²SCAN": {"nearest_site_of_the_clean_cell_A": 1.29, "guest_to_neighbours_A": {"Si": [1.7, 1.7], "Mo": [2.23, 2.23, 2.3, 2.3]}, "guest_Voronoi_volume_A3": 8.8, "largest_move_of_the_host_A": 0.42, "guest_Bader_charge_e": -2.6, "above_the_lowest_eV": 0.05}}], "at_the_interface": [{"form": "interstitial, 0.8 Å from the plane", "such_places_per_nm2": 0.63, "r²SCAN": {"nearest_site_of_the_clean_cell_A": 1.58, "guest_to_neighbours_A": {"Si": [1.82, 1.83, 1.85], "Mo": [2.35, 2.52]}, "guest_Voronoi_volume_A3": 13.2, "largest_move_of_the_host_A": 0.4, "guest_Bader_charge_e": -2.57, "segregation_energy_eV": -4.6}}, {"form": "interstitial, 0.8 Å from the plane", "such_places_per_nm2": 0.63, "r²SCAN": {"nearest_site_of_the_clean_cell_A": 1.61, "guest_to_neighbours_A": {"Si": [1.82, 1.83, 1.86], "Mo": [2.31, 2.62]}, "guest_Voronoi_volume_A3": 13.8, "largest_move_of_the_host_A": 0.32, "guest_Bader_charge_e": -2.55, "segregation_energy_eV": -4.43}}, {"form": "interstitial, 1.6 Å from the plane", "such_places_per_nm2": 0.63, "r²SCAN": {"nearest_site_of_the_clean_cell_A": 1.4, "guest_to_neighbours_A": {"Si": [1.8], "Mo": [1.96, 2.17, 2.23, 2.31]}, "guest_Voronoi_volume_A3": 11.9, "largest_move_of_the_host_A": 0.52, "guest_Bader_charge_e": -1.88, "segregation_energy_eV": -4.25}}, {"form": "interstitial, 0.6 Å from the plane", "such_places_per_nm2": 0.63, "r²SCAN": {"nearest_site_of_the_clean_cell_A": 1.72, "guest_to_neighbours_A": {"Si": [1.84, 1.86, 1.86], "Mo": [2.38, 2.78]}, "guest_Voronoi_volume_A3": 12.4, "largest_move_of_the_host_A": 0.5, "guest_Bader_charge_e": -2.49, "segregation_energy_eV": -4.17}}, {"form": "interstitial, on the plane", "such_places_per_nm2": 0.63, "r²SCAN": {"nearest_site_of_the_clean_cell_A": 1.96, "guest_to_neighbours_A": {"Si": [1.81, 1.88], "Mo": [2.02, 2.31]}, "guest_Voronoi_volume_A3": 13.3, "largest_move_of_the_host_A": 0.29, "guest_Bader_charge_e": -2.1, "segregation_energy_eV": -4.16}}, {"form": "interstitial, 2.3 Å from the plane", "such_places_per_nm2": 0.63, "r²SCAN": {"nearest_site_of_the_clean_cell_A": 1.37, "guest_to_neighbours_A": {"Mo": [1.97, 2.23, 2.26, 2.29], "Si": [2.1, 2.15, 2.56]}, "guest_Voronoi_volume_A3": 10.1, "largest_move_of_the_host_A": 0.61, "guest_Bader_charge_e": -1.49, "segregation_energy_eV": -3.44}}], "lowest_form": {"segregation_energy_eV": {"r²SCAN": -4.6, "PBEsol": -4.11, "RPBE": -4.07}, "agreement": "The methods agree on the sign. In r²SCAN, PBEsol and RPBE the interface binds the guest. They span 0.53 eV, or 12% of the largest."}, "cohesion": {"method": "The cell is parted between its two materials by 13 Å of vacuum, with a dipole correction, and relaxed. The change in the work of separation is the guest's energy on the faces less that in its lowest form at the interface (Rice and Wang's measure), so a positive one strengthens it and a negative one embrittles it. This is ideal brittle parting, with no plasticity, and it matters only as far as the guest gathers there. r²SCAN relaxed 4 of the potential's forms on the faces. The two materials stay joined at the cell's second interface.", "lab_check": "This sort missed its lab check, of the sign of a guest's effect on adhesion. With the guest in the lowest form that counted on either face, r²SCAN (in some cases r²SCAN+rVV10) had the right sign in 12 of 13 cases where it lowers a measured adhesion, and in 6 of 11 where it raises one (3 of 11 before we found values on oxides' faces unsound, and stopped counting them). With the guest kept on the wire's face those were 9 of 13 and 9 of 11. Most of the measurements are loose, and a bare face can be far more reactive than a real one.", "doubts": ["The bare oxygen-rich face is far more reactive than a real one, and the lowest way of pairing its oxygens wasn't searched for.", "Some of these results are doubtful; see the notes after them."], "with_the_guest_on_the_face_of_the_wire": {"form": "added, 1.2 Å beneath the outermost plane of the face of MoSi2, though open to the vacuum", "r²SCAN": {"guest_to_neighbours_A": {"Si": [1.84, 1.85, 1.92], "Mo": [2.25, 2.62]}, "largest_move_of_the_host_A": 0.41, "guest_Bader_charge_e": -2.55, "segregation_energy_eV": -3.99}, "change_in_work_of_separation_eV_per_guest": {"r²SCAN": 0.61, "PBEsol": 0.43, "RPBE": 0.42}, "at_this_coverage": {"r²SCAN": {"J_m2": 0.06, "percent_of_the_clean_work": 1.2}}, "agreement": "The methods agree on the sign. In r²SCAN, PBEsol and RPBE it raises the work of this parting, which may not be the easiest. They span 0.19 eV, or 31% of the largest."}, "with_the_guest_on_the_face_of_the_other_material": "No value is given. That parting may be the easier one.", "notes_on_the_results": {"doubts": ["In r²SCAN, PBEsol and RPBE, on the faces, the cell without the guest is magnetic, and the guest can change its moments.", "The clean MoSi2 parts more easily within itself, so this isn't where the joint would break, and its own atoms may also gain by staying on the other face.", "So its faces are metastable, and the value of a guest that disturbs them is unsure by up to about 1.0 eV."]}}, "structure": {"about": "The lowest form at the interface, relaxed in r²SCAN, in Å, from the guest outwards. The interface is normal to z.", "cell": [[13.552, 0.0, 0.0], [6.744, 11.755, 0.0], [-0.349, -0.021, 22.942]], "atoms": "C 0.00 0.00 0.00; Si 1.32 -0.75 -1.00; Si -1.30 0.94 -0.88; Si 0.96 0.86 1.33; Mo -1.10 -1.83 -0.98; Mo 1.12 2.05 -0.95; O -0.18 1.18 2.46; O 2.12 0.01 2.12; Si -0.01 -1.20 -3.16; Si 0.00 1.43 -3.12; Si 1.10 -3.18 -0.87; Si -3.37 -0.47 -0.87; Si 3.36 0.77 -0.88; Si -1.08 3.47 -0.86; Mo -2.27 0.14 -3.13; Mo 2.27 0.10 -3.16; Mo 3.47 -1.87 -0.85; Si -0.95 2.33 3.25; Si 2.94 -1.32 2.58; Mo -3.44 2.15 -0.90; O -2.91 -2.49 1.74; O -0.85 -2.41 3.44; O 3.60 -2.06 1.31; O -1.95 3.23 2.31; O 1.84 -2.22 3.44; Si -2.25 -2.48 -3.16; Si -3.24 3.01 1.33; Si 2.30 -2.51 -3.14; Si -1.20 -4.42 -1.00; Si 2.23 2.72 -3.14; Si -1.91 -3.37 2.70; Si -2.28 2.75 -3.14; Si -3.37 -3.22 -0.98; Si 1.06 4.63 -0.92; Si 3.37 3.36 -0.90; Si -4.35 -1.77 1.28; O -1.03 -4.44 1.84; Mo 0.01 -3.81 -3.15; Si 0.50 -2.32 4.36; O -1.93 1.61 4.31; O 0.20 3.28 3.89; Mo -0.03 4.04 -3.19; Si 0.34 -5.16 1.27; O -4.68 -0.81 2.55; O 0.30 -1.01 5.28; O 4.14 -0.87 3.61; Si 1.14 -0.53 -5.44; Si -1.16 0.77 -5.41; Si 4.53 -1.21 -3.10; Si -4.53 -1.19 -3.11; Si 4.51 1.42 -3.18; Si 3.49 -4.42 -0.91; O 1.25 1.44 5.39; Si -4.54 1.45 -3.16; Si -5.66 0.81 -0.94; Mo -1.14 -1.84 -5.39; Si 5.73 -0.60 -0.86; Si 1.46 2.92 4.85; O 2.92 2.94 4.16; Mo 1.11 2.07 -5.40; Mo 1.05 -5.75 -0.93; Mo -5.56 -1.86 -0.84; Si -3.45 4.78 -0.94; O 3.24 4.52 2.17; O 4.87 2.39 2.55; Mo 5.67 2.10 -0.94; O 1.20 -5.47 2.61; Si -3.30 1.29 5.09; O -4.45 3.92 2.03; O -2.89 -4.18 3.70; Si 4.03 3.61 3.22; Si 0.85 0.15 6.26; O -4.62 1.21 4.15; Si 2.55 5.66 1.26; Si 1.13 -3.15 -5.41; Si -3.40 -0.53 -5.40; Si 5.94 1.94 1.42; Si 2.27 -5.10 -3.18; Si -2.27 -5.11 -3.21; Si 3.36 0.76 -5.46; O 0.54 -3.64 5.31; Si -1.14 3.39 -5.41; Si -5.63 0.28 3.28; O -3.09 -0.14 5.78; Si 2.21 5.34 -3.15; Si -2.28 5.36 -3.14; Mo 3.39 -1.84 -5.42; Mo -3.41 2.08 -5.37; Mo 4.51 -3.79 -3.18; Mo -4.53 -3.78 -3.17; Mo -3.47 -5.77 -0.98; Mo 4.48 4.03 -3.17; Si -1.11 -4.45 -5.44; Si 5.29 -0.70 4.72; Si -3.41 -3.15 -5.44; Si 1.11 4.68 -5.40; Si 3.37 3.39 -5.43; Si -5.71 -4.42 -0.95; O -3.99 -2.65 5.52; O 2.20 -0.39 6.96; Si 5.52 4.70 -0.90; O -0.31 0.58 7.30; O 1.48 4.01 6.02; Si -4.16 -4.02 4.71; Mo 6.77 0.11 -3.14; O -3.52 2.51 6.13; O 4.96 0.61 5.62; O -3.43 5.58 3.87; O 7.17 1.26 2.23; O -1.91 4.65 5.77; Si -3.74 -1.42 6.53; Si 0.01 1.42 -7.65; Si 0.00 -1.21 -7.70; Si 3.41 -4.44 -5.43; O -5.55 -3.91 3.89; Si 5.64 -0.53 -5.42; Si -6.79 -2.49 -3.11; Si -5.68 0.77 -5.44; O 5.11 4.57 3.94; O -6.77 -0.48 4.11; Si -3.43 4.68 -5.42; Mo -2.27 0.14 -7.61; Si 6.77 2.75 -3.13; Mo 1.14 -5.76 -5.39; Si 0.13 -4.64 6.51; Mo 2.25 0.13 -7.69; Mo -5.65 -1.84 -5.43; O 5.40 -2.03 5.63; Mo 5.63 2.08 -5.41; Si -2.65 3.69 6.85; O -5.57 -5.71 2.06; O -2.69 -1.91 7.64; Si -2.25 -2.47 -7.66; Si -2.32 2.72 -7.61; Si 2.27 -2.49 -7.72; O -1.50 2.97 7.75; Si 2.21 2.72 -7.70; O -1.05 -4.01 7.43; Mo -0.01 -3.80 -7.62; Mo -7.89 -3.22 0.15; O -7.43 -3.75 1.97; Mo 7.84 3.47 -0.20; O 3.56 -2.67 7.35; Mo -3.40 -5.74 -5.42; Si -6.57 -4.74 2.92; Si -0.85 1.63 8.42; Mo -0.01 4.03 -7.62; Si 2.94 -1.33 8.03; Si 5.53 1.77 6.59; O -4.14 -5.33 5.66; Si 2.09 5.32 6.72; O -5.17 -0.95 7.12; O 6.12 3.04 5.77; O 4.30 2.33 7.49; Si -5.63 -4.43 -5.42; O 1.49 -4.98 7.33; Si 4.52 1.44 -7.69; Si -4.54 -1.16 -7.73; Si -4.50 1.45 -7.71; Si 4.50 -1.19 -7.78; Si -6.80 -5.10 -3.15; Si 5.62 4.68 -5.41; Si 6.74 5.34 -3.14; Si -1.87 -3.04 8.44; Si 6.33 4.42 4.99; Si 2.23 -5.14 -7.62; O 1.83 -1.73 9.12; Si -2.27 -5.13 -7.69; O 0.46 2.02 9.30; O -1.97 0.89 9.29; O 4.17 -0.48 8.67; O 3.33 4.84 7.65; O -0.78 -2.30 9.36; Si 2.25 5.34 -7.74; Mo 4.53 -3.82 -7.64; Si -2.31 5.34 -7.74; O -3.70 4.60 7.68; Mo 4.48 4.05 -7.61; Mo -4.50 -3.81 -7.74; Mo -7.89 -5.71 -0.98; Si -1.11 0.69 -9.78; O 7.78 4.31 4.27; Si -5.80 0.14 8.15; Si 3.95 3.58 8.47; O -4.57 0.91 8.85; Mo -1.13 -1.86 -9.81; Si -7.91 -3.14 -5.42; O 6.80 1.22 7.41; Si 7.90 3.40 -5.43; Mo 1.07 2.11 -9.89; O -7.58 -5.62 3.84; Si 1.08 -0.64 -10.14; Mo 6.77 0.15 -7.67; Si -1.17 3.38 -9.67; Mo 8.98 4.04 -3.10; Si 0.60 -1.99 10.13; O 6.30 5.72 5.93; O 2.85 3.11 9.57; O -2.96 -3.86 9.32; Si -6.80 -2.39 -7.70; Mo 3.37 -1.84 -9.89; Si 8.77 5.03 3.22; Si 6.76 2.76 -7.72; Si -3.44 0.87 10.01; Si 3.39 0.79 -10.11; Mo -3.33 2.13 -9.95; Si 1.09 -3.22 -10.18; Si 1.57 2.52 10.34; Si -1.10 -4.41 -9.78; Si -3.34 -0.48 -10.38; Si 3.47 3.44 -9.77; Si -3.36 -2.98 -9.96; O 3.16 -5.15 9.35; O 0.33 -0.73 11.12; Si 5.33 -0.77 9.77; Si 3.25 -4.44 -9.71; Mo -7.90 -5.76 -5.40; O -5.89 -5.83 7.54; Si 1.05 4.70 -10.17; O -7.53 -3.73 7.56; O 5.33 4.00 9.17; Si -8.71 -3.23 6.55; Si -5.63 0.78 -9.85; O -6.73 -0.67 9.17; Si -6.78 -5.22 -7.57; O -3.61 -0.50 10.88; Mo 1.10 -5.78 -9.85; Mo 5.60 2.15 -9.81; Si 6.77 5.32 -7.73; Mo -5.70 -1.78 -9.93; O 1.02 -3.24 11.07; Mo -1.17 5.89 -9.91; Si -8.87 -5.84 4.78; O 2.07 1.34 11.39; O -9.16 -4.50 5.64; Si 5.63 -0.37 -10.25; O -5.65 -4.08 9.41; O 5.14 -2.30 10.28; O -3.58 2.13 10.99; Si -6.73 -4.81 8.45; Si -4.26 -4.16 10.25; Si -3.50 4.73 -10.29; O 0.79 3.57 11.35; Mo -3.36 -5.82 -9.99; Si -6.30 -4.08 -9.52; O 5.18 0.21 11.05; Mo 9.02 4.03 -7.61; Si 5.62 4.78 -10.15; O -2.73 5.00 11.24; O -4.47 -3.05 11.44; Si 6.59 4.37 10.09; O -4.04 -5.56 11.02; O 7.73 5.06 9.20; O -7.81 -5.71 9.28; Si 7.90 3.28 -10.35; O 7.21 3.12 10.91; Si 8.92 5.75 8.37; O 6.06 5.38 11.27; Si -8.09 -2.77 -11.06; Si -9.10 -5.52 10.23; O -8.63 -4.44 11.39"}, "notes_on_the_results": {"doubts": ["The clean interface is only metastable. ", "In r²SCAN, at the interface, the final single point has forces of up to 0.30 eV/Å, so the form may lie somewhat lower.", "In r²SCAN, at the interface, the cell without the guest is magnetic, which may be an artefact."]}, "run_times": ["relaxations with the learned potential PET-MAD, which propose the guest's sites, 4 runs (81 to 260 atoms): 134 to 1,471 s each on 16 vCPUs (AMD EPYC).", "r²SCAN relaxation, 6 runs (81 to 82 atoms): 50 to 455 s each on 8 vCPUs (AMD EPYC, Intel Xeon).", "r²SCAN single point, with a search for lower electronic states, in the DFT code, 5 runs (81 to 82 atoms): 231 to 513 s each on 8 vCPUs (AMD EPYC).", "PBEsol stresses of the perfect crystal, for its lattice, in the DFT code (3 atoms): 20 s on 16 vCPUs (AMD EPYC).", "PBEsol single point, with a search for lower electronic states, in the DFT code, 4 runs (81 to 82 atoms): 133 to 261 s each on 8 vCPUs (AMD EPYC, Intel Xeon).", "RPBE stresses of the perfect crystal, for its lattice, in the DFT code (3 atoms): 19 s on 16 vCPUs (AMD EPYC).", "RPBE single point, with a search for lower electronic states, in the DFT code, 4 runs (81 to 82 atoms): 173 to 275 s each on 8 vCPUs (AMD EPYC, Intel Xeon).", "r²SCAN relaxation, 11 runs (260 to 261 atoms): 307 to 2,344 s each on 16 vCPUs (AMD EPYC, Intel Xeon).", "r²SCAN single point, with a search for lower electronic states, in the DFT code, 5 runs (260 to 261 atoms): 66 to 263 s each on one H200.", "r²SCAN relaxation, 6 runs (260 to 261 atoms): 16 to 47 s each on one H200.", "r²SCAN single point, with a search for lower electronic states, in the DFT code, 7 runs (261 to 433 atoms): 51 to 102 s each on one H100.", "PBEsol single point, with a search for lower electronic states, in the DFT code, 4 runs (260 to 261 atoms): 38 to 122 s each on one H200.", "RPBE single point, with a search for lower electronic states, in the DFT code, 4 runs (260 to 261 atoms): 39 to 138 s each on one H200.", "r²SCAN relaxation, 3 runs (261 to 433 atoms): 17 to 48 s each on one H100.", "rev-vdW-DF2 stresses of the perfect crystal, for its lattice, in the DFT code (3 atoms): 36 s on 16 vCPUs (Intel Xeon).", "rev-vdW-DF2 single point, with a search for lower electronic states, in the DFT code, 2 runs (81 to 82 atoms): 119 to 213 s each on 8 vCPUs (AMD EPYC, Intel Xeon).", "PBEsol single point, with a search for lower electronic states, in the DFT code, 3 runs (432 to 433 atoms): 25 to 34 s each on one H100.", "RPBE single point, with a search for lower electronic states, in the DFT code, 3 runs (432 to 433 atoms): 22 to 35 s each on one H100.", "rev-vdW-DF2 single point, with a search for lower electronic states, in the DFT code, 3 runs (432 to 433 atoms): 28 to 34 s each on one H100."]}